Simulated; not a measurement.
{"formula": "LaSc4Ga5", "space_group": "P4/mmm", "property": "Bader charges", "method": {"name": "r²SCAN, with Bader's analysis of the density", "program": "our DFT code", "known_error": "In our tests on over 100 crystals, our DFT code's and VASP's mean charges of an element differed by 0.01 e in the median, and by about 0.3 e at most, in perchlorates, where our DFT code's match a calculation with all the electrons."}, "notes": ["Sites are numbered by element in the order of the structure's list, and are given only where an element's atoms differ by 0.05 e or more.", "A Bader charge is not an oxidation state: in a salt it's usually smaller, and in an alloy it also counts how the atoms share the space.", "Our own script averages the atoms' charges, and gives any maximum of the density on a bond between two like atoms of a non-metal or metalloid to those atoms.", "Electrons between the atoms, as in an electride, count as an atom's unless the density has a maximum there."], "structure": {"cell": {"a": 3.439, "c": 17}, "sites": [["La", "1a", 0, 0, 0], ["Sc", "2g", 0, 0, 0.2164], ["Sc", "2g", 0, 0, 0.4054], ["Ga", "1d", 0.5, 0.5, 0.5], ["Ga", "2h", 0.5, 0.5, 0.1255], ["Ga", "2h", 0.5, 0.5, 0.3109]], "relaxed_in": "r²SCAN", "starting_structure": "a calculated one from the Alexandria database"}, "values": {"mean_charges_e": {"La": 1.08, "Sc": 1.38, "Ga": -1.32}, "charges_of_unlike_sites_e": {"Ga1": -1.38, "Ga2": -1.28, "Ga3": -1.34}, "mean_basin_volumes_Å3": {"La": 23.5, "Sc": 12.4, "Ga": 25.6}}, "ground_state": {"method": "r²SCAN", "program": "our DFT code", "energy_above_hull_meV_per_atom": 78, "magnetic_order": "none"}, "run_times": {"this_property": ["Our DFT code, r²SCAN single point with Bader charges (10 atoms, 392 k-points): 41 s on 4 vCPUs (Intel Xeon)."]}}